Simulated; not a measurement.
{"formula": "C16H11F3O", "space_group": "P-1", "property": "effective masses", "method": {"name": "r²SCAN+rVV10 without spin–orbit coupling or phonons, as the bare bands' conductivity masses, averaged over each edge's carriers at 300 K", "program": "The DFT code and BoltzTraP2 26.3.1"}, "notes": ["A carrier's mass is the harmonic mean over directions.", "The distance to the next band is the least at one k-point, among the states within 0.1 eV of the edge.", "A density-of-states mass gives the effective density of states at 300 K, and can lie under the conductivity mass where a band isn't parabolic.", "Values are capped at 50 mₑ. A heavier mass is only rough, and the interpolation's noise can make it far too light.", "Coordinates of k are in the reciprocal axes of the conventional cell.", "The remaining notes are on the crystal's structure and ground state.", "In a crystal of molecules, the gap in r²SCAN+rVV10 was typically 35 to 45% narrower than by G₀W₀ in our tests."], "caution": "Some of these results are doubtful; see the notes after them.", "structure": {"cell": {"a": 5.79, "b": 7.07, "c": 14.706, "alpha": 95.9, "beta": 94.68, "gamma": 92.54}, "sites": [["C", "2i", 0.0319, 0.1224, 0.1726], ["C", "2i", 0.0889, 0.8079, 0.6486], ["C", "2i", 0.1216, 0.1134, 0.3355], ["C", "2i", 0.1799, 0.0789, 0.2454], ["C", "2i", 0.1627, 0.7704, 0.5536], ["C", "2i", 0.1827, 0.8007, 0.8117], ["C", "2i", 0.2159, 0.5939, 0.2467], ["C", "2i", 0.2406, 0.7668, 0.7211], ["C", "2i", 0.2482, 0.6238, 0.1565], ["C", "2i", 0.317, 0.7569, 0.974], ["C", "2i", 0.354, 0.2687, 0.7961], ["C", "2i", 0.3506, 0.7599, 0.8847], ["C", "2i", 0.3954, 0.6365, 0.3155], ["C", "2i", 0.3889, 0.2939, 0.706], ["C", "2i", 0.4648, 0.6927, 0.1345], ["C", "2i", 0.4864, 0.2762, 0.9606], ["H", "2i", 0.0813, 0.0956, 0.1031], ["H", "2i", 0.0494, 0.5378, 0.2635], ["H", "2i", 0.1064, 0.5903, 0.1036], ["H", "2i", 0.148, 0.7777, 0.9991], ["H", "2i", 0.238, 0.0784, 0.3921], ["H", "2i", 0.1872, 0.2168, 0.8144], ["H", "2i", 0.2486, 0.2612, 0.6525], ["H", "2i", 0.3423, 0.0152, 0.2326], ["H", "2i", 0.3685, 0.6138, 0.3857], ["H", "2i", 0.4047, 0.706, 0.708], ["H", "2i", 0.4775, 0.272, 0.1353], ["O", "2i", 0.2853, 0.2747, 0.9824], ["F", "2i", 0.0084, 0.2116, 0.5119], ["F", "2i", 0.2393, 0.593, 0.5376], ["F", "2i", 0.3408, 0.8912, 0.5387]], "relaxed_in": "r²SCAN+rVV10", "starting_structure": "a measured one from the Crystallography Open Database"}, "values": {"electron_mass_mₑ": 8.6, "electron_masses_by_direction_mₑ": {"at 16° from [110]": 3.7, "at 22° from a": 14, "normal to the ab plane": "over 50"}, "electron_density_of_states_mass_mₑ": 8.9, "effective_density_of_conduction_states_at_300_K_per_cm3": 6.7e+20, "conduction_bottom_at": "near k = (0.23, −0.36, 0.03)", "distance_to_the_next_conduction_band_eV": 0.2, "hole_mass_mₑ": 35, "hole_masses_by_direction_mₑ": {"at 12° from the normal to the ac plane": 15, "at 10° from a": "over 50", "at 4° from the normal to the ab plane": "over 50"}, "hole_density_of_states_mass_mₑ": 14, "effective_density_of_valence_states_at_300_K_per_cm3": 1.3e+21, "valence_top_at": "zone-boundary point k = (0.5, 0, −0.5)", "distance_to_the_next_valence_band_eV": 0.04}, "ground_state": {"method": "r²SCAN+rVV10", "program": "dft", "energy_above_hull_meV_per_atom": 227, "magnetic_order": "none"}, "notes_on_the_results": {"notes": ["Electrons, whose edge lies at a point near k = (0.23, −0.36, 0.03): 3.66 mₑ at 16° from [110], 13.9 at 22° from a and 260 normal to the ab plane, with a harmonic mean of 8.59. Their density-of-states mass, with all bands and valleys, is 8.95 mₑ. At the edge's own wavevector, the next band lies 0.42 eV higher. Among the states within 0.1 eV of the edge, that vertical distance falls to about 0.20 eV.", "Holes, whose edge lies at the zone-boundary point k = (0.5, 0, −0.5): 15.3 mₑ at 12° from the normal to the ac plane, 56 at 10° from a and 390 at 4° from the normal to the ab plane, with a harmonic mean of 35.0. Their density-of-states mass, with all bands and valleys, is 13.6 mₑ. At the edge's own wavevector, the next band lies 0.12 eV lower. Among the states within 0.1 eV of the edge, that vertical distance falls to about 0.04 eV.", "HSE06 puts the conduction bottom near k = (0.29, −0.39, 0.19), so the electrons' masses may differ from these.", "HSE06 puts the valence top near k = (0.29, −0.39, 0.19), so the holes' masses may differ from these.", "The remaining notes are on the crystal's structure and ground state.", "Its volume ends 5% smaller than in the measured structure from which it began. The calculation leaves out thermal and zero-point expansion."], "on_the_method": {"known_error": "We have no test on crystals of molecules or on bands as narrow as its electrons' and holes', whose masses depend strongly on the functional, and whose real carriers often hop as small polarons."}}, "run_times": {"this_property": ["r²SCAN+rVV10 single point with band energies, 6 runs (62 atoms, 24 k-points): from 11 s (bands at 2 k-points) to 93 s (bands at 320 k-points) on 16 vCPUs, summing to 4.5 min.", "BoltzTraP2, band interpolation and Boltzmann transport (62 atoms, 6 bands, 363 irreducible k-points): 4 s on 4 vCPUs (AMD EPYC).", "Together these used 71 vCPU-minutes."]}}